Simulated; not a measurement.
{"formula": "Ba3Ir2NbO9", "space_group": "P6_3/mmc", "property": "band gap", "method": {"name": "HSE06, without phonons or spin–orbit coupling", "program": "The DFT code (and the DFT code for the ground state's spin–orbit coupling)", "known_error": "We have no test on such magnets, and in our tests on 44 magnetic insulators of 3d metals HSE06 missed the measured gap by 0.7 eV on average."}, "notes": ["Whether the gap is direct is judged in the zone of the magnetic cell, which is twice as large as the crystal's primitive cell and folds its bands.", "In our tests on eight semiconductors of Ru or Ir, HSE06's gaps were 0.3 eV wider than measured on average, and r²SCAN's were the nearer in six.", "Spin–orbit coupling, which is left out, may change this gap.", "An atomic sphere holds only a third to three quarters of a 4d or 5d ion's spin.", "The remaining notes are on the crystal's structure and ground state.", "r²SCAN can choose the wrong magnetic order, or give one to a crystal that really has none."], "caution": "Some of these results are doubtful; see the notes after them.", "structure": {"cell": {"a": 5.756, "c": 14.358}, "sites": [["Ba", "2b", 0, 0, 0.25], ["Ba", "4f", "1/3", "2/3", 0.0958], ["Ir", "4f", "1/3", "2/3", 0.659], ["Nb", "2a", 0, 0, 0], ["O", "6h", 0.5101, 0.0202, 0.25], ["O", "12k", 0.1638, 0.3276, 0.579]], "relaxed_in": "r²SCAN", "starting_structure": "a guess, made by putting other elements into another crystal's structure, and relaxing or resizing it with learned potentials"}, "values": {"band_gap_eV": 1.08, "gap_type": "indirect", "least_direct_gap_eV": 1.12, "band_gap_with_spin_orbit_eV": null, "sizes_of_the_largest_moments_within_atomic_spheres_μB": {"Ir": 0.3}}, "ground_state": {"method": "r²SCAN", "program": "The DFT code, and the DFT code for spin–orbit coupling, in r²SCAN's locally collinear form", "energy_above_hull_meV_per_atom": 5, "band_gap_eV": 0.19, "band_gap_with_spin_orbit_eV": 0.16, "magnetic_order": "antiferromagnetic"}, "notes_on_the_results": {"notes": ["HSE06 can hold up moments and open a false gap in a compound of a 4d or 5d metal that is really a metal, as many ruthenates and molybdates are.", "HSE06 with spin–orbit coupling isn't set up here for magnets. The change that the coupling makes in r²SCAN would leave a gap of 1.04 eV, but what it does to this partly filled shell there needn't hold in HSE06.", "The remaining notes are on the crystal's structure and ground state.", "The crystal's relaxation began in space group C2/c with 30 atoms in the primitive cell, and ended within 0.03 Å of the higher symmetry of space group P6_3/mmc.", "Spin–orbit coupling takes the ground state's largest spin moment from 0.28 to 0.15 μB.", "The two runs' gaps are 0.16 eV with the coupling and 0.20 eV without it. The gap with the coupling is given as it stands, so its difference from the ground state's own gap includes the change of PAW data.", "With spin–orbit coupling, Ir's spin density can point many ways within each atom, and r²SCAN has no unique form for that. The run with it takes the locally collinear form, which follows the spin's direction at each point. The gap and Ir's spin can depend strongly on that choice, and on the code. The projected form, which is the DFT code's default and takes only the spin along one axis, tends to give narrower gaps, and the multicollinear form wider ones. None is known to be the most accurate."]}, "run_times": {"this_property": ["HSE06 single point with band energies, 2 runs (60 atoms, 8 k-points, spin-polarised): 2.2 min (bands at 4 k-points) and 2.6 min (bands at 5 k-points) on 32 vCPUs (AMD EPYC)."]}}